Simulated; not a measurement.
{"formula": "PdPt6Ag", "space_group": "Amm2", "property": "relaxed structure and formation energy", "method": {"name": "r²SCAN", "program": "dft", "known_error": "On alloys and other crystals with few anions or none in our tests, it missed measured formation enthalpies by 0.05 eV per atom and volumes by 1.5% on average. Its competing phases and elements may have used any of our builds. Put on one zero, their energies agreed within 0.13 meV per atom in nine of ten, but about one magnetic run in fifty ended in another state."}, "notes": ["A learned potential took the relaxation's first steps, and DFT finished it. No distortion of lower symmetry was looked for, except any that an order of spins or orbitals brings, so the crystal may be unstable against one.", "The values with spin–orbit coupling rest on a further run, with no atom moved. All the others leave it out.", "The hull is built from a list of measured and predicted phases of these elements, in the same method. Most of those were relaxed by a learned potential and then loosely by DFT, which in a few left the potential's cell as it was.", "In our tests the cohesive energies of 22 transition metals missed by 0.4 eV per atom on average, and a compound carries its elements' errors in proportion.", "The states at the Fermi level are averaged over about 0.1 eV.", "A label such as Pt1 counts that element's sites, in the structure's order.", "The formation energy is relative to fcc Pd (ferromagnetic in r²SCAN, unlike the real metal; the moments lower that metal by about 10 meV per Pd atom), fcc Pt and fcc Ag.", "Our list of phases has no other structure of this formula, so none was compared."], "structure": {"cell": {"a": 4.674, "b": 5.529, "c": 9.592}, "sites": [["Pd", "2a", 0, 0, 0], ["Pt", "2a", 0, 0, 0.5002], ["Pt", "2b", 0.5, 0, 0.3416], ["Pt", "4d", 0, 0.2436, 0.2476], ["Pt", "4e", 0.5, 0.2449, 0.5927], ["Ag", "2b", 0.5, 0, 0.8442]], "relaxed_in": "r²SCAN", "before_relaxation": {"source": "a calculated one from the Alexandria database", "space_group": "Amm2", "cell": {"a": 4.692, "b": 5.584, "c": 9.695}, "sites": [["Pd", "2a", 0, 0, 0], ["Pt", "2a", 0, 0, 0.5002], ["Pt", "2b", 0.5, 0, 0.339], ["Pt", "4d", 0, 0.2444, 0.2476], ["Pt", "4e", 0.5, 0.2461, 0.5903], ["Ag", "2b", 0.5, 0, 0.8416]]}}, "values": {"formation_energy_eV_per_atom": 0.033, "energy_above_hull_meV_per_atom": 69, "cohesive_energy_eV_per_atom": 5.1, "band_gap_eV": 0.0, "states_at_fermi_level_per_eV_per_atom": 1.47, "unenhanced_sommerfeld_coefficient_mJ_per_K2_per_mol_of_atoms": 3.46, "density_g_per_cm3": 18.55, "volume_Å3_per_atom": 15.49, "magnetic_order": "none", "formation_energy_with_spin_orbit_eV_per_atom": 0.032, "band_gap_with_spin_orbit_eV": 0.0, "states_at_fermi_level_with_spin_orbit_per_eV_per_atom": 1.35, "dimensions_of_bonding": 3, "is_polar": true, "nearest_neighbours_Å": {"Pt–Pt": 2.69, "Pd–Pt": 2.73, "Pt–Ag": 2.76}, "neighbours": {"Pd": "10 Pt at 2.73 to 2.87 Å and 2 Ag at 2.77 Å [anticuboctahedron]", "Pt1": "10 Pt at 2.76 to 2.84 Å and 2 Pd at 2.76 Å [anticuboctahedron]", "Pt2": "10 Pt at 2.76 to 2.84 Å and 2 Ag at 2.76 Å [anticuboctahedron]", "Pt3": "8 Pt at 2.69 to 2.84 Å, 2 Pd at 2.73 and 2.81 Å and 2 Ag at 2.89 Å [anticuboctahedron]", "Pt4": "8 Pt at 2.71 to 2.84 Å, 2 Ag at 2.77 Å and 2 Pd at 2.87 Å [anticuboctahedron]", "Ag": "10 Pt (2 at 2.76, 4 at 2.77 and 4 at 2.89 Å) and 2 Pd at 2.77 Å [anticuboctahedron]"}, "lowest_mixture_of_other_formulas": [{"formula": "PdPt3", "space_group": "Cmmm", "share_of_atoms": 0.5, "formation_energy_eV_per_atom": -0.03, "structure_is_from": "Alexandria"}, {"formula": "PtAg", "space_group": "R-3m", "share_of_atoms": 0.25, "formation_energy_eV_per_atom": -0.082, "structure_is_from": "the Materials Project"}, {"formula": "Pt", "share_of_atoms": 0.25}], "energy_above_that_mixture_meV_per_atom": 69}, "notes_on_the_results": {"notes": ["No lower state came from starting with parallel or opposed spins."]}, "run_times": {"relaxation_and_ground_state": ["The learned potential PET-MAD, first guess at the structure, which DFT may not use (8 atoms): 12 s on 4 vCPUs (Intel Xeon).", "r²SCAN single point, 23 runs (8 atoms): from 17 s (80 k-points, spin-polarised) to 57 s (256 k-points, spin-polarised, light settings) on 4 vCPUs, summing to 12 min.", "r²SCAN relaxation, 2 runs (8 atoms): 11 s (300 k-points, 5 steps) and 15 s (768 k-points, 4 steps) on 16 vCPUs (AMD EPYC).", "r²SCAN single point with band energies (8 atoms, 360 k-points, bands at 283 k-points): 20 s on 16 vCPUs (AMD EPYC).", "r²SCAN single point with density of states (8 atoms, 162 k-points, 1,296-point k-mesh for the density of states): 34 s on 4 vCPUs (AMD EPYC).", "r²SCAN+SOC single point with density of states (8 atoms, 162 k-points, 1,296-point k-mesh for the density of states): 38 s on 16 vCPUs (AMD EPYC).", "Together these used 74 vCPU-minutes."]}}